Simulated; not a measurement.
{"formula": "Pd6Au3Te", "space_group": "P2_1/m", "property": "electric field gradients and quadrupole couplings", "method": {"name": "r²SCAN", "program": "our DFT code", "known_error": "These runs use's own PAW data, which differ from the ground state's."}, "notes": ["The gradients are for atoms at rest. Vzz is the tensor's principal value of largest size. A coupling is the size of eQVzz/h, for the isotope's tabulated quadrupole moment Q (Stone, IAEA, INDC(NDS)-0833, 2021). A site's number counts its element's sites in the structure's order.", "Spin–orbit coupling is left out, which can move the gradients at and beside Au and Te. In our tests it moved some heavy elements' by next to nothing, and Bi's in Bi₂Se₃ by over half."], "caution": "Some of these results are doubtful; see the notes after them.", "structure": {"cell": {"a": 8.848, "b": 4.081, "c": 9.16, "beta": 93.87}, "sites": [["Pd", "2e", 0.0442, 0.25, 0.4011], ["Pd", "2e", 0.2546, 0.25, 0.0012], ["Pd", "2e", 0.3374, 0.25, 0.3104], ["Pd", "2e", 0.4531, 0.25, 0.5955], ["Pd", "2e", 0.636, 0.25, 0.1915], ["Pd", "2e", 0.864, 0.25, 0.7959], ["Au", "2e", 0.1577, 0.25, 0.6999], ["Au", "2e", 0.7517, 0.25, 0.4975], ["Au", "2e", 0.9455, 0.25, 0.1], ["Te", "2e", 0.5809, 0.25, 0.8609]], "relaxed_in": "r²SCAN", "starting_structure": "a calculated one from the Alexandria database"}, "values": {"sites": {"Pd1": {"Vzz_1e21_V_per_m2": 0.81, "asymmetry": 0.3, "isotope": "105Pd", "quadrupole_coupling_size_MHz": 12.9, "highest_NQR_line_MHz": 3.81}, "Pd2": {"Vzz_1e21_V_per_m2": -4.92, "asymmetry": 0.26, "isotope": "105Pd", "quadrupole_coupling_size_MHz": 78.5, "highest_NQR_line_MHz": 23.2}, "Pd3": {"Vzz_1e21_V_per_m2": -6.49, "asymmetry": 0.22, "isotope": "105Pd", "quadrupole_coupling_size_MHz": 104, "highest_NQR_line_MHz": 30.8}, "Pd4": {"Vzz_1e21_V_per_m2": 5.82, "asymmetry": 0.12, "isotope": "105Pd", "quadrupole_coupling_size_MHz": 92.8, "highest_NQR_line_MHz": 27.8}, "Pd5": {"Vzz_1e21_V_per_m2": -4.5, "asymmetry": 0.47, "isotope": "105Pd", "quadrupole_coupling_size_MHz": 71.8, "highest_NQR_line_MHz": 20.7}, "Pd6": {"Vzz_1e21_V_per_m2": 5.74, "asymmetry": 0.29, "isotope": "105Pd", "quadrupole_coupling_size_MHz": 91.7, "highest_NQR_line_MHz": 27.1}, "Au1": {"Vzz_1e21_V_per_m2": 1.95, "asymmetry": 0.97, "Vzz_axis": "at 28° to its shortest bond (to Pd)", "isotope": "197Au", "quadrupole_coupling_size_MHz": 25.8, "highest_NQR_line_MHz": 14.8}, "Au2": {"Vzz_1e21_V_per_m2": 2.4, "asymmetry": 0.54, "Vzz_axis": "at 63° to its shortest bond (to Pd)", "isotope": "197Au", "quadrupole_coupling_size_MHz": 31.8, "highest_NQR_line_MHz": 16.7}, "Au3": {"Vzz_1e21_V_per_m2": 2.14, "asymmetry": 0.0, "Vzz_axis": "at 50° to its shortest bond (to Pd)", "isotope": "197Au", "quadrupole_coupling_size_MHz": 28.3, "highest_NQR_line_MHz": 14.1}, "Te": {"Vzz_1e21_V_per_m2": 6.98, "asymmetry": 0.44}}}, "ground_state": {"method": "r²SCAN", "program": "our DFT code", "energy_above_hull_meV_per_atom": 3, "magnetic_order": "none"}, "notes_on_the_results": {"notes": ["At Au1, a coarser mesh of k-points changes the gradient by 8%.", "At Au2, a coarser mesh of k-points changes the gradient by 7%.", "By Löwdin's projections in our DFT code, Au1's d orbitals hold 9.74 electrons, and dxy + dx²−y² − (dxz + dyz)/2 − dz² is 0.00, with z along the axis of Vzz; Au2's d orbitals hold 9.73 electrons, and dxy + dx²−y² − (dxz + dyz)/2 − dz² is −0.01, with z along the axis of Vzz; Au3's d orbitals hold 9.75 electrons, and dxy + dx²−y² − (dxz + dyz)/2 − dz² is 0.00, with z along the axis of Vzz. These counts move charge from anions to cations, so they compare only between sites with like neighbours, and to about 0.03 electron. A positive imbalance makes Vzz more positive, but uneven p orbitals, which aren't counted, often outweigh it.", "The gradient at Pd1, Pd2, Pd3, Pd4, Pd5 and Pd6 is what is left of large parts that cancel. In our repeats of gradients over 0.3 × 10²¹ V/m² that passed our other checks, our DFT code's and VASP's sizes differed by over a quarter at 3 of 36 sites of Pd.", "The gradient at Au1, Au2 and Au3 is less sure than the known error says. Those of linear gold(I) were 11 to 38% too small, and those of square-planar gold(III) up to 1.9 mm/s off, most of all where the measured one is near zero.", "At Pd1, Pd2, Pd3, Pd4, Pd5, Pd6 and Te, a coarser mesh of k-points may change the gradient by up to a quarter, or by 0.04 × 10²¹ V/m² where it is small.", "Where the asymmetry is near 1, Vzz's sign and axis say little."]}, "run_times": {"this_property": ["Our DFT code, r²SCAN single point with electric field gradients (20 atoms, 576 k-points): 2.1 min on 16 vCPUs (Intel Xeon).", "Our DFT code, r²SCAN single point with electric field gradients on a coarser k-mesh as a check (20 atoms, 256 k-points): 44 s on 16 vCPUs (Intel Xeon).", "Our DFT code, r²SCAN single point (20 atoms, 256 k-points): 83 s on 16 vCPUs (Intel Xeon).", "Together these used 68 vCPU-minutes."]}}